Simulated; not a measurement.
{"formula": "Sr2Ag2Sn", "space_group": "C2/c", "property": "optical response and colour of a metal", "method": {"name": "r²SCAN", "program": "dft", "known_error": "In our tests on 21 metals, its reflectance near 633 nm missed the measured one by 4 percentage points in the median, but by 19 to 28 in copper, TiN and AuAl₂, and in an earlier test by 38 in VN."}, "notes": ["The spectrum is that of independent particles, without local fields or spin–orbit coupling. The free electrons' damping isn't calculated, but taken as 0.1 eV. The transitions between bands are smeared by 0.1 eV, and their lifetimes, which would smooth peaks and dips, are left out.", "A reflectance is a flat surface's at normal incidence, and the colour is that of its mirror reflection in daylight. They and ε are means over polarisations. The film is free-standing and has that mean ε, and the sunlight is AM1.5G. The sphere is far smaller than the wavelength, and a value for a range is a mean over photon energy.", "r²SCAN puts the filled d bands of Ag too high, so any transitions from them begin too low, in a true metal by some tenths of an eV.", "The lowest plasmon is taken as the first energy at which ε₁ rises through zero with an ε₂ under 2, or under 5 if that zero is sharp. The strongest peak of energy loss can lie far higher. Over 8 eV ε₁ often grazes zero, so the plasmon can be many eV wide, and another zero could have counted. Its energy hasn't been tested against measurement."], "values": {"unscreened_plasma_energy_of_free_electrons_eV": 1.64, "least_unscreened_plasma_energy_over_polarisations_eV": 1.27, "polarisation_of_plasmon_and_onset": "in the direction in which the crystal conducts best", "lowest_plasmon_eV": 9.92, "interband_onset_eV": null, "reflectance_percent": {"450 nm": 54, "550 nm": 57, "633 nm": 56, "650 nm": 56}, "permittivity_at_633_nm": {"ε1": -4.3, "ε2": 18}, "interband_ε2": {"0.5 eV": 28, "0.75 eV": 41, "1 eV": 39, "1.25 eV": 38, "1.5 eV": 25, "2 eV": 17, "3 eV": 7.0, "5 eV": 4.0}, "plasmonic_quality_−ε1/ε2_at_633_nm": 0.25, "colour_CIELAB": {"L*": 80, "a*": -2, "b*": 3, "C*": 3}, "sunlight_absorbed_by_an_opaque_piece_percent": 42, "daylight_through_a_10_nm_film_percent": 30, "width_of_hyperbolic_range_eV": 0.0, "absorption_of_a_small_sphere_in_water_um2_per_um3": {"400 to 700 nm": 25, "700 to 1350 nm": 5.2}, "mean_interband_ε2_from_800_to_2500_nm": 36}, "structure": {"cell": {"a": 10.635, "b": 6.08, "c": 8.901, "beta": 104.94}, "sites": [["Sr", "8f", 0.1506, 0.1449, 0.1507], ["Ag", "8f", 0.1357, 0.3661, 0.4955], ["Sn", "4e", 0, 0.6692, 0.25]], "relaxed_in": "r²SCAN", "starting_structure": "a calculated one from the Open Quantum Materials Database"}, "ground_state": {"method": "r²SCAN", "program": "dft", "energy_above_hull_meV_per_atom": 10, "magnetic_order": "none"}, "notes_on_the_results": {"notes": ["The free electrons' plasma energy is 1.64 eV (2.0 at 27° from a, 1.6 at 42° from c and 1.3 along b). The plasmon is given for light polarised in the direction in which the crystal conducts best. That polarisation's ε₁ first rises through zero at 0.24 eV, but with an ε₂ of 64 that is too damped to count as a plasmon. The lowest zero that is sharp, or has little loss, is the plasmon at 9.92 eV.", "Up to 8 eV, the mean ε₂ of the transitions between bands has a local peak of 44 at 0.9 eV. For light polarised in the direction in which the crystal conducts best, the ε₂ of the transitions between bands is already over 1 at 0.3 eV, the lowest energy that is looked at, so no onset is given. A clear window, in which it stays under 1 just above the plasmon, is looked for only where the plasmon lies under 5 eV.", "At 633 nm, by axis, ε is −12 + 22i at 8° from c, −2.8 + 14i nearly perpendicular to the bc plane and 1.8 + 16i along b. Depending on the polarisation, the reflectance runs from 48 to 67%, a contrast of 19 points.", "The absorption of a small sphere of it in water has no strong, clear peak between 0.5 and 5 eV, but rises to 92 μm² per μm³ by 5 eV. The sphere's plasmon needs ε₁ near −3.5 and a small ε₂.", "From 3.21 eV to 3.63 eV, ε₁ is negative for one polarisation and positive for another, and that is the widest of several such stretches. But to count as hyperbolic it has to be larger in size than ε₂ in both, and no such range is 0.05 eV wide. Within that stretch it comes nearest at 3.44 eV, where ε is −3.0 + 5.2i at 3° from a and 1.8 + 6.5i nearly perpendicular to the ab plane."]}, "run_times": {"this_property": ["r²SCAN single point with independent-particle optics (10 atoms, 240 k-points, 169 bands, k·p interpolation between the k-points): 75 s on 16 vCPUs (AMD EPYC)."]}}